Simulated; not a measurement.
{"material": "VRh₃ on N-terminated diamond(110)", "family": "contacts to diamond", "design": {"semiconductor": "diamond", "face": "(110)", "contact": "VRh3", "termination": "N"}, "name": "VRh₃ on N-terminated diamond(110)", "semiconductor": "diamond", "semiconductor_face": "(110)", "contact": "VRh3", "contact_structure": "relaxed from COD 1523066", "contact_space_group": "Pm-3m", "spin": "none, so any magnetic order is left out", "terminating_element": "N", "segregated_element": null, "method": "Periodic cells of alternating semiconductor and contact, each with two interfaces and its own orientation of the contact, which takes the strain. The learned potential PET-MAD chose each cell's endings and arrangement. Our DFT code then relaxed all but the semiconductor's middle in r²SCAN (PAW, 480 eV). A barrier joins r²SCAN's Fermi level to the bulk's HSE06 band edges through the electrostatic potential in that middle, with spin–orbit coupling in the valence edge. It and the interface energy are means of the cell's two interfaces. The interface energy is against the bulk semiconductor and the strained contact, whose strain energy is the learned potential's, at the chemical potentials given, which are in the middle of any range that is left free, and against the pure element for any added atoms. That with no reservoir has each cell at the potentials that favour it least, of those that the two crystals allow. A relaxation has settled once its forces are under 0.12 eV/Å and the next step promises under 0.03 eV, or once they are under 0.35 eV/Å and two steps have gained under 0.03 eV.", "check_against_measurements": {"summary": "This method failed its comparison with measurements on such contacts. Against published hole barriers of 38 contacts on bare or terminated diamond, it was 0.62 eV off (root mean square), and 0.31 eV too high on average. The difference between two contacts or terminations was 0.66 eV off, which ties with the 0.67 eV of predicting none. Compounds and interface energies are unchecked. That comparison came before terminated faces were made to keep their order, and a rerun of most of those cases was no better. The calculated gap is 5.30 eV, against a measured 5.47 (as quoted by Baumann and Nemanich, Journal of Applied Physics 83, 2072, 1998). So these values are this method's, and aren't known to be a real contact's.", "properties": {}}, "notes": ["every interface is clean and at 0 K; the search lets the outer 3 to 4 Å of each crystal mix, which for a reactive metal can take up most or all of the contact, as that may be only 11 Å thick", "the search is short and can miss the lowest arrangement, and the barriers have no image lowering or band bending", "the k-mesh is shifted to leave out the zone's centre, so states at a band's very edge aren't sampled; a negative barrier means that the Fermi level lies in the band, and its size is rough", "VASP supplied the band edges' small steps from the k-mesh to the true extrema, and the spin–orbit shift", "each face has one terminating atom for each of its outer atoms, and the search favoured arrangements that keep that layer on it under the contact"], "electron_barrier_eV": 2.08, "hole_barrier_eV": 3.21, "hse06_band_gap_eV": 5.3, "interface_energy_J_per_m2": 6.38, "interface_energy_with_no_reservoir_J_per_m2": 6.67, "values_are": "means over the cells", "cells_without_a_result": 0, "barrier_standard_error_eV": 0.25, "barrier_standard_error_is": "from these cells' scatter", "chemical_potentials_against_the_elements_eV": {"C": 0.0, "V": -0.83, "Rh": -0.28}, "cells": [{"contact_face": "(100)", "contact_strains_percent": [0.1, -5.7], "area_angstrom2": 53.8, "formula": "C156N24Rh40V15", "electron_barrier_eV": 1.83, "hole_barrier_eV": 3.47, "interface_energy_J_per_m2": 6.47, "rough_electron_barriers_at_the_semiconductors_upper_and_lower_faces_from_the_field_in_its_middle_eV": [1.46, 2.2], "k_mesh": [4, 4, 1], "largest_force_eV_per_angstrom": 0.264, "relaxation_settled": true, "thickest_mixed_layer_angstrom": 0.0, "contact_atoms": 55, "contact_atoms_over_3.6_angstrom_from_the_semiconductors": 41, "structure_from_the_learned_potential": {"lattice_angstrom": [[0.0, 7.121, 0.0], [-7.553, 0.0, 0.0], [-2.467, 0.154, 32.674]], "species": ["Rh", "Rh", "Rh", "Rh", "Rh", "Rh", "Rh", "Rh", "V", "Rh", "Rh", "Rh", "V", "V", "Rh", "V", "N", "N", "N", "N", "N", "N", "N", "N", "N", "N", "N", "N", "C", "C", "C", "C", "C", "C", "C", "C", "C", "C", "C", "C", "C", "C", "C", "C", "C", "C", "C", "C", "C", "C", "C", "C", "C", "C", "C", "C", "C", "C", "C", "C", "C", "C", "C", "C", "C", "C", "C", "C", "C", "C", "C", "C", "C", "C", "C", "C", "C", "C", "C", "C", "C", "C", "C", "C", "C", "C", "C", "C", "C", "C", "C", "C", "C", "C", "C", "C", "C", "C", "C", "C", "C", "C", "C", "C", "C", "C", "C", "C", "C", "C", "C", "C", "C", "C", "C", "C", "C", "C", "C", "C", "C", "C", "C", "C", "C", "C", "C", "C", "C", "C", "C", "C", "C", "C", "C", "C", "C", "C", "C", "C", "C", "C", "C", "C", "C", "C", "C", "C", "C", "C", "C", "C", "C", "C", "C", "C", "C", "C", "C", "C", "C", "C", "C", "C", "C", "C", "C", "C", "C", "C", "C", "C", "C", "C", "C", "C", "C", "C", "C", "C", "C", "C", "C", "C", "N", "N", "N", "N", "N", "N", "N", "N", "N", "N", "N", "N", "Rh", "Rh", "Rh", "Rh", "V", "V", "V", "Rh", "Rh", "Rh", "Rh", "Rh", "Rh", "Rh", "Rh", "Rh", "Rh", "Rh", "Rh", "V", "V", "V", "V", "Rh", "Rh", "Rh", "Rh", "Rh", "Rh", "Rh", "Rh", "Rh", "Rh", "Rh", "Rh", "V", "V", "V", "V"], "cartesian_positions_angstrom": [[-6.982, 2.024, -11.871], [-3.194, 2.112, -11.855], [-3.179, 5.599, -11.858], [-6.966, 5.659, -11.848], [-5.112, 3.872, -11.765], [-5.048, 0.308, -11.74], [-1.269, 3.818, -11.727], [-1.3, 0.278, -11.703], [-3.107, 0.384, -10.007], [-1.491, 5.552, -9.868], [-5.344, 2.169, -9.825], [-4.856, 5.693, -9.806], [-3.28, 3.726, -9.769], [-6.873, 4.043, -9.789], [-1.379, 2.044, -9.738], [-6.967, 7.087, -9.707], [-6.414, 5.448, -8.637], [-4.132, 4.602, -8.214], [-5.973, 1.025, -8.22], [-2.217, 3.298, -8.201], [-4.872, 3.426, -8.173], [-2.77, 6.96, -8.133], [-0.414, 7.036, -8.097], [-0.994, 1.043, -8.06], [-1.204, 4.319, -8.053], [-0.019, 3.53, -8.05], [-3.712, 0.807, -7.999], [-4.945, 0.136, -7.995], [-6.36, 5.544, -7.115], [-6.21, 1.811, -6.974], [-2.606, 6.157, -6.963], [-3.889, 5.333, -6.937], [-2.418, 2.609, -6.933], [-4.939, 2.674, -6.931], [-0.123, 6.268, -6.912], [-7.487, 2.692, -6.918], [-1.319, 5.284, -6.889], [-3.69, 1.767, -6.878], [-5.083, 6.323, -6.872], [-1.169, 1.755, -6.846], [-6.287, 4.461, -5.75], [-5.017, 3.572, -5.692], [-2.512, 3.55, -5.678], [-3.791, 4.446, -5.683], [-6.284, 0.91, -5.682], [-2.53, 7.093, -5.664], [-7.529, 3.579, -5.669], [-0.015, 0.008, -5.652], [-1.272, 4.44, -5.646], [-1.252, 0.87, -5.636], [-5.039, 0.023, -5.625], [-3.757, 0.89, -5.63], [-6.291, 5.341, -4.439], [-7.544, 6.23, -4.408], [-5.042, 2.676, -4.413], [-3.775, 5.342, -4.407], [-2.513, 6.22, -4.405], [-6.3, 1.788, -4.408], [-2.52, 2.667, -4.402], [-7.546, 2.682, -4.405], [-5.04, 6.232, -4.396], [-1.253, 5.335, -4.396], [-3.773, 1.783, -4.393], [-1.26, 1.779, -4.394], [0.0, 0.0, -3.147], [-1.259, 4.451, -3.147], [0.0, 3.561, -3.147], [-1.259, 0.89, -3.147], [-5.036, 0.0, -3.147], [-6.294, 4.451, -3.147], [-5.036, 3.561, -3.147], [-6.294, 0.89, -3.147], [-2.518, 0.0, -3.147], [-3.777, 4.451, -3.147], [-2.518, 3.561, -3.147], [-3.777, 0.89, -3.147], [-6.294, 1.78, -1.888], [0.0, 6.231, -1.888], [-6.294, 5.341, -1.888], [0.0, 2.67, -1.888], [-3.777, 1.78, -1.888], [-5.036, 6.231, -1.888], [-3.777, 5.341, -1.888], [-5.036, 2.67, -1.888], [-1.259, 1.78, -1.888], [-2.518, 6.231, -1.888], [-1.259, 5.341, -1.888], [-2.518, 2.67, -1.888], [-5.036, 3.561, -0.629], [-6.294, 0.89, -0.629], [-5.036, 0.0, -0.629], [-6.294, 4.451, -0.629], [-2.518, 3.561, -0.629], [-3.777, 0.89, -0.629], [-2.518, 0.0, -0.629], [-3.777, 4.451, -0.629], [0.0, 3.561, -0.629], [-1.259, 0.89, -0.629], [0.0, 0.0, -0.629], [-1.259, 4.451, -0.629], [-3.777, 5.341, 0.629], [-5.036, 2.67, 0.629], [-3.777, 1.78, 0.629], [-5.036, 6.231, 0.629], [-1.259, 5.341, 0.629], [-2.518, 2.67, 0.629], [-1.259, 1.78, 0.629], [-2.518, 6.231, 0.629], [-6.294, 5.341, 0.629], [-7.553, 2.67, 0.629], [-6.294, 1.78, 0.629], [-7.553, 6.231, 0.629], [-2.518, 0.0, 1.888], [-3.777, 4.451, 1.888], [-2.518, 3.561, 1.888], [-3.777, 0.89, 1.888], [0.0, 0.0, 1.888], [-1.259, 4.451, 1.888], [0.0, 3.561, 1.888], [-1.259, 0.89, 1.888], [-5.036, 0.0, 1.888], [-6.294, 4.451, 1.888], [-5.036, 3.561, 1.888], [-6.294, 0.89, 1.888], [-1.259, 1.78, 3.147], [-2.518, 6.231, 3.147], [-1.259, 5.341, 3.147], [-2.518, 2.67, 3.147], [-6.294, 1.78, 3.147], [-7.553, 6.231, 3.147], [-6.294, 5.341, 3.147], [-7.553, 2.67, 3.147], [-3.777, 1.78, 3.147], [-5.036, 6.231, 3.147], [-3.777, 5.341, 3.147], [-5.036, 2.67, 3.147], [-5.025, 3.568, 4.389], [-6.294, 4.446, 4.39], [-6.294, 0.89, 4.391], [-5.031, 0.0, 4.393], [-7.554, 0.002, 4.4], [-0.005, 3.563, 4.397], [-3.773, 0.892, 4.404], [-3.764, 4.452, 4.402], [-2.514, 3.558, 4.419], [-1.263, 4.447, 4.417], [-1.257, 0.886, 4.411], [-2.515, 0.008, 4.412], [-6.297, 5.347, 5.63], [-5.038, 2.669, 5.629], [-6.299, 1.786, 5.633], [-5.034, 6.226, 5.636], [-0.01, 2.678, 5.655], [-3.771, 1.784, 5.656], [-0.01, 6.236, 5.656], [-3.769, 5.34, 5.655], [-2.512, 2.669, 5.696], [-1.267, 1.781, 5.681], [-1.269, 5.348, 5.688], [-2.514, 6.235, 5.687], [-5.032, 7.111, 6.875], [-6.294, 4.469, 6.878], [-5.038, 3.551, 6.877], [-6.291, 0.9, 6.872], [-7.551, 3.586, 6.907], [-3.779, 0.876, 6.908], [-7.551, 0.025, 6.908], [-3.784, 4.441, 6.912], [-1.26, 0.903, 6.984], [-2.525, 3.559, 6.984], [-2.521, -0.006, 6.987], [-1.262, 4.463, 6.984], [-6.28, 5.369, 8.12], [-5.049, 6.233, 8.121], [-6.276, 1.789, 8.11], [-5.04, 2.65, 8.121], [-7.522, 2.722, 8.145], [-3.804, 5.306, 8.147], [-3.798, 1.723, 8.161], [-7.523, 6.294, 8.158], [-1.201, 1.828, 8.305], [-1.202, 5.397, 8.301], [-2.572, 6.196, 8.307], [-2.572, 2.631, 8.3], [-6.219, 4.451, 9.276], [-5.116, 3.575, 9.276], [-6.208, 0.893, 9.28], [-5.116, 0.01, 9.288], [-7.413, 3.646, 9.334], [-3.919, 4.38, 9.331], [-3.934, 0.811, 9.369], [-7.391, 0.095, 9.362], [-0.874, 4.641, 9.539], [-2.908, 3.379, 9.542], [-0.869, 1.082, 9.563], [-2.906, 6.937, 9.566], [-0.105, 2.344, 11.095], [-3.677, 5.682, 11.098], [-0.148, 5.868, 11.157], [-3.638, 2.153, 11.162], [-1.891, 4.006, 11.165], [-1.885, 0.448, 11.253], [-5.663, 4.005, 11.533], [-3.816, 3.987, 13.076], [-7.511, 4.028, 13.08], [-3.718, 0.418, 13.1], [-0.056, 0.476, 13.1], [-5.66, 2.149, 13.148], [-5.666, 5.867, 13.148], [-1.889, 5.721, 13.198], [-1.886, 2.292, 13.196], [-3.784, 5.769, 15.068], [0.007, 5.803, 15.062], [-3.775, 2.221, 15.062], [-0.0, 2.239, 15.068], [-1.878, 4.012, 15.184], [-5.667, 4.004, 14.956], [-1.891, 0.442, 14.973], [-5.654, 0.451, 15.176], [-3.744, 4.004, 17.02], [-0.026, 4.015, 17.01], [-3.804, 0.443, 17.011], [0.036, 0.454, 17.019], [-1.883, 5.825, 16.992], [-5.66, 5.757, 17.018], [-1.886, 2.194, 17.01], [-5.662, 2.262, 17.003], [-3.745, 5.795, 18.956], [-0.015, 5.798, 18.953], [-3.792, 2.216, 18.958], [0.017, 2.246, 18.958], [-1.894, 3.972, 18.941], [-5.646, 4.027, 18.926], [-1.867, 0.474, 18.932], [-5.68, 0.431, 18.934]]}, "structure_relaxed_in_r2scan": {"lattice_angstrom": [[0.0, 7.121, 0.0], [-7.553, 0.0, 0.0], [-2.655, 0.164, 32.74]], "species": ["Rh", "Rh", "Rh", "Rh", "Rh", "Rh", "Rh", "Rh", "V", "Rh", "Rh", "Rh", "V", "V", "Rh", "V", "N", "N", "N", "N", "N", "N", "N", "N", "N", "N", "N", "N", "C", "C", "C", "C", "C", "C", "C", "C", "C", "C", "C", "C", "C", "C", "C", "C", "C", "C", "C", "C", "C", "C", "C", "C", "C", "C", "C", "C", "C", "C", "C", "C", "C", "C", "C", "C", "C", "C", "C", "C", "C", "C", "C", "C", "C", "C", "C", "C", "C", "C", "C", "C", "C", "C", "C", "C", "C", "C", "C", "C", "C", "C", "C", "C", "C", "C", "C", "C", "C", "C", "C", "C", "C", "C", "C", "C", "C", "C", "C", "C", "C", "C", "C", "C", "C", "C", "C", "C", "C", "C", "C", "C", "C", "C", "C", "C", "C", "C", "C", "C", "C", "C", "C", "C", "C", "C", "C", "C", "C", "C", "C", "C", "C", "C", "C", "C", "C", "C", "C", "C", "C", "C", "C", "C", "C", "C", "C", "C", "C", "C", "C", "C", "C", "C", "C", "C", "C", "C", "C", "C", "C", "C", "C", "C", "C", "C", "C", "C", "C", "C", "C", "C", "C", "C", "C", "C", "N", "N", "N", "N", "N", "N", "N", "N", "N", "N", "N", "N", "Rh", "Rh", "Rh", "Rh", "V", "V", "V", "Rh", "Rh", "Rh", "Rh", "Rh", "Rh", "Rh", "Rh", "Rh", "Rh", "Rh", "Rh", "V", "V", "V", "V", "Rh", "Rh", "Rh", "Rh", "Rh", "Rh", "Rh", "Rh", "Rh", "Rh", "Rh", "Rh", "V", "V", "V", "V"], "cartesian_positions_angstrom": [[-6.772, 2.072, -11.858], [-3.001, 2.066, -11.8], [-2.985, 5.652, -11.786], [-6.772, 5.585, -11.82], [-4.853, 3.87, -11.77], [-4.886, 0.299, -11.777], [-1.117, 3.807, -11.714], [-1.054, 0.264, -11.668], [-2.888, 0.253, -9.991], [-1.209, 5.558, -9.834], [-5.023, 2.156, -9.817], [-4.815, 5.701, -9.802], [-3.093, 3.854, -9.89], [-6.618, 3.898, -9.697], [-1.205, 2.045, -9.729], [-6.876, 7.18, -9.706], [-6.386, 5.46, -8.634], [-4.106, 4.599, -8.22], [-5.962, 1.068, -8.213], [-2.223, 3.287, -8.21], [-4.968, 3.474, -8.172], [-2.786, 6.953, -8.135], [-0.426, 6.993, -8.142], [-0.975, 1.053, -8.066], [-1.213, 4.304, -8.047], [-0.034, 3.535, -8.027], [-3.731, 0.804, -8.011], [-4.962, 0.14, -7.989], [-6.355, 5.541, -7.12], [-6.218, 1.827, -6.955], [-2.611, 6.153, -6.956], [-3.89, 5.321, -6.937], [-2.434, 2.613, -6.942], [-4.962, 2.698, -6.933], [-0.128, 6.251, -6.931], [-7.498, 2.701, -6.895], [-1.323, 5.27, -6.89], [-3.704, 1.768, -6.887], [-5.085, 6.332, -6.868], [-1.172, 1.743, -6.857], [-6.294, 4.469, -5.739], [-5.029, 3.573, -5.682], [-2.517, 3.546, -5.678], [-3.799, 4.441, -5.681], [-6.296, 0.908, -5.678], [-2.528, 7.093, -5.663], [-7.53, 3.58, -5.656], [-0.022, -0.001, -5.662], [-1.276, 4.433, -5.64], [-1.251, 0.868, -5.642], [-5.045, 0.031, -5.621], [-3.758, 0.893, -5.631], [-6.291, 5.351, -4.436], [-7.554, 6.226, -4.411], [-5.042, 2.677, -4.412], [-3.78, 5.339, -4.411], [-2.521, 6.221, -4.404], [-6.299, 1.789, -4.409], [-2.522, 2.667, -4.406], [-7.546, 2.68, -4.402], [-5.038, 6.238, -4.398], [-1.264, 5.333, -4.398], [-3.775, 1.785, -4.394], [-1.261, 1.78, -4.4], [0.0, 0.0, -3.147], [-1.259, 4.451, -3.147], [0.0, 3.561, -3.147], [-1.259, 0.89, -3.147], [-5.036, 0.0, -3.147], [-6.294, 4.451, -3.147], [-5.036, 3.561, -3.147], [-6.294, 0.89, -3.147], [-2.518, 0.0, -3.147], [-3.777, 4.451, -3.147], [-2.518, 3.561, -3.147], [-3.777, 0.89, -3.147], [-6.294, 1.78, -1.888], [0.0, 6.231, -1.888], [-6.294, 5.341, -1.888], [0.0, 2.67, -1.888], [-3.777, 1.78, -1.888], [-5.036, 6.231, -1.888], [-3.777, 5.341, -1.888], [-5.036, 2.67, -1.888], [-1.259, 1.78, -1.888], [-2.518, 6.231, -1.888], [-1.259, 5.341, -1.888], [-2.518, 2.67, -1.888], [-5.036, 3.561, -0.629], [-6.294, 0.89, -0.629], [-5.036, 0.0, -0.629], [-6.294, 4.451, -0.629], [-2.518, 3.561, -0.629], [-3.777, 0.89, -0.629], [-2.518, 0.0, -0.629], [-3.777, 4.451, -0.629], [0.0, 3.561, -0.629], [-1.259, 0.89, -0.629], [0.0, 0.0, -0.629], [-1.259, 4.451, -0.629], [-3.777, 5.341, 0.629], [-5.036, 2.67, 0.629], [-3.777, 1.78, 0.629], [-5.036, 6.231, 0.629], [-1.259, 5.341, 0.629], [-2.518, 2.67, 0.629], [-1.259, 1.78, 0.629], [-2.518, 6.231, 0.629], [-6.294, 5.341, 0.629], [-7.553, 2.67, 0.629], [-6.294, 1.78, 0.629], [-7.553, 6.231, 0.629], [-2.518, 0.0, 1.888], [-3.777, 4.451, 1.888], [-2.518, 3.561, 1.888], [-3.777, 0.89, 1.888], [0.0, 0.0, 1.888], [-1.259, 4.451, 1.888], [0.0, 3.561, 1.888], [-1.259, 0.89, 1.888], [-5.036, 0.0, 1.888], [-6.294, 4.451, 1.888], [-5.036, 3.561, 1.888], [-6.294, 0.89, 1.888], [-1.259, 1.78, 3.147], [-2.518, 6.231, 3.147], [-1.259, 5.341, 3.147], [-2.518, 2.67, 3.147], [-6.294, 1.78, 3.147], [-7.553, 6.231, 3.147], [-6.294, 5.341, 3.147], [-7.553, 2.67, 3.147], [-3.777, 1.78, 3.147], [-5.036, 6.231, 3.147], [-3.777, 5.341, 3.147], [-5.036, 2.67, 3.147], [-5.032, 3.562, 4.396], [-6.298, 4.45, 4.396], [-6.297, 0.89, 4.395], [-5.032, -0.001, 4.395], [-7.56, 0.002, 4.404], [-0.008, 3.563, 4.403], [-3.772, 0.89, 4.405], [-3.77, 4.451, 4.405], [-2.516, 3.557, 4.421], [-1.264, 4.452, 4.419], [-1.264, 0.89, 4.421], [-2.517, -0.003, 4.422], [-6.3, 5.344, 5.64], [-5.034, 2.665, 5.639], [-6.296, 1.785, 5.637], [-5.038, 6.223, 5.636], [-0.006, 2.677, 5.659], [-3.772, 1.771, 5.667], [-0.007, 6.241, 5.664], [-3.771, 5.335, 5.662], [-2.516, 2.666, 5.698], [-1.264, 1.784, 5.697], [-1.26, 5.34, 5.697], [-2.51, 6.224, 5.698], [-5.035, 7.108, 6.872], [-6.294, 4.464, 6.883], [-5.034, 3.546, 6.881], [-6.293, 0.901, 6.873], [-7.553, 3.584, 6.908], [-3.781, 0.868, 6.92], [-7.552, 0.024, 6.917], [-3.78, 4.432, 6.915], [-1.263, 0.901, 6.991], [-2.521, 3.545, 6.992], [-2.52, -0.014, 6.992], [-1.265, 4.463, 6.993], [-6.284, 5.366, 8.121], [-5.046, 6.235, 8.122], [-6.288, 1.779, 8.12], [-5.05, 2.647, 8.122], [-7.529, 2.728, 8.157], [-3.804, 5.289, 8.162], [-3.801, 1.715, 8.176], [-7.532, 6.301, 8.174], [-1.199, 1.817, 8.317], [-1.205, 5.388, 8.314], [-2.575, 6.193, 8.318], [-2.57, 2.622, 8.316], [-6.214, 4.447, 9.28], [-5.117, 3.566, 9.282], [-6.211, 0.881, 9.295], [-5.117, 0.012, 9.296], [-7.416, 3.645, 9.357], [-3.913, 4.367, 9.358], [-3.923, 0.799, 9.385], [-7.404, 0.093, 9.384], [-0.867, 4.653, 9.556], [-2.911, 3.358, 9.556], [-0.867, 1.087, 9.574], [-2.907, 6.927, 9.572], [-0.115, 2.365, 11.111], [-3.658, 5.653, 11.114], [-0.145, 5.851, 11.226], [-3.632, 2.149, 11.222], [-1.892, 4.003, 11.214], [-1.883, 0.447, 11.34], [-5.661, 4.006, 11.565], [-3.835, 3.989, 13.115], [-7.495, 4.018, 13.122], [-3.708, 0.419, 13.158], [-0.07, 0.469, 13.149], [-5.662, 2.15, 13.189], [-5.67, 5.858, 13.19], [-1.892, 5.715, 13.228], [-1.884, 2.294, 13.223], [-3.777, 5.757, 15.133], [0.001, 5.804, 15.119], [-3.768, 2.232, 15.124], [0.002, 2.217, 15.134], [-1.861, 4.007, 15.295], [-5.679, 4.001, 14.941], [-1.906, 0.441, 14.987], [-5.635, 0.446, 15.273], [-3.729, 3.997, 17.102], [-0.029, 4.014, 17.058], [-3.816, 0.438, 17.071], [0.056, 0.45, 17.105], [-1.886, 5.838, 17.044], [-5.658, 5.734, 17.082], [-1.876, 2.173, 17.071], [-5.655, 2.275, 17.088], [-3.732, 5.806, 19.044], [0.002, 5.778, 19.022], [-3.777, 2.198, 19.04], [0.035, 2.261, 19.037], [-1.908, 3.976, 18.933], [-5.615, 4.011, 19.037], [-1.833, 0.465, 19.09], [-5.694, 0.432, 18.914]]}}, {"contact_face": "(100)", "contact_strains_percent": [0.1, -5.7], "area_angstrom2": 53.8, "formula": "C168N24Rh39V16", "electron_barrier_eV": 2.33, "hole_barrier_eV": 2.96, "interface_energy_J_per_m2": 6.29, "rough_electron_barriers_at_the_semiconductors_upper_and_lower_faces_from_the_field_in_its_middle_eV": [2.38, 2.28], "k_mesh": [6, 4, 1], "largest_force_eV_per_angstrom": 0.161, "relaxation_settled": true, "thickest_mixed_layer_angstrom": 0.0, "contact_atoms": 55, "contact_atoms_over_3.6_angstrom_from_the_semiconductors": 40, "structure_from_the_learned_potential": {"lattice_angstrom": [[5.035, 0.0, 0.0], [0.0, 10.682, 0.0], [-1.403, 2.31, 34.259]], "species": ["Rh", "Rh", "Rh", "Rh", "Rh", "Rh", "Rh", "Rh", "Rh", "Rh", "Rh", "Rh", "V", "V", "V", "V", "N", "N", "N", "N", "N", "N", "N", "N", "N", "N", "N", "N", "C", "C", "C", "C", "C", "C", "C", "C", "C", "C", "C", "C", "C", "C", "C", "C", "C", "C", "C", "C", "C", "C", "C", "C", "C", "C", "C", "C", "C", "C", "C", "C", "C", "C", "C", "C", "C", "C", "C", "C", "C", "C", "C", "C", "C", "C", "C", "C", "C", "C", "C", "C", "C", "C", "C", "C", "C", "C", "C", "C", "C", "C", "C", "C", "C", "C", "C", "C", "C", "C", "C", "C", "C", "C", "C", "C", "C", "C", "C", "C", "C", "C", "C", "C", "C", "C", "C", "C", "C", "C", "C", "C", "C", "C", "C", "C", "C", "C", "C", "C", "C", "C", "C", "C", "C", "C", "C", "C", "C", "C", "C", "C", "C", "C", "C", "C", "C", "C", "C", "C", "C", "C", "C", "C", "C", "C", "C", "C", "C", "C", "C", "C", "C", "C", "C", "C", "C", "C", "C", "C", "C", "C", "C", "C", "C", "C", "C", "C", "C", "C", "C", "C", "C", "C", "C", "C", "C", "C", "C", "C", "C", "C", "C", "C", "C", "C", "C", "C", "N", "N", "N", "N", "N", "N", "N", "N", "N", "N", "N", "N", "V", "V", "V", "V", "Rh", "Rh", "Rh", "Rh", "Rh", "Rh", "Rh", "Rh", "Rh", "Rh", "Rh", "V", "V", "V", "V", "Rh", "Rh", "Rh", "Rh", "Rh", "Rh", "Rh", "Rh", "Rh", "Rh", "Rh", "Rh", "V", "V", "V", "V", "Rh", "Rh", "Rh", "Rh"], "cartesian_positions_angstrom": [[2.981, 5.4, -13.455], [0.502, 0.794, -13.352], [0.483, 6.063, -13.295], [3.026, 0.024, -13.268], [3.662, 8.071, -13.259], [1.15, 8.682, -13.172], [0.964, 3.409, -13.184], [3.475, 2.728, -13.162], [4.807, 10.097, -11.415], [2.258, 6.802, -11.387], [4.299, 4.673, -11.373], [1.991, 1.239, -11.178], [4.86, 7.498, -11.045], [2.592, 9.203, -10.996], [4.562, 2.112, -10.933], [1.864, 3.819, -10.85], [3.999, 8.614, -9.506], [3.368, 1.632, -9.487], [0.873, 1.576, -9.47], [0.528, 2.912, -9.474], [2.145, 6.333, -9.44], [4.273, 5.231, -9.422], [2.881, 2.906, -9.409], [4.778, 6.41, -9.388], [1.73, 5.1, -9.392], [4.921, 9.682, -9.376], [2.162, 9.912, -9.321], [1.193, 8.975, -9.265], [3.608, 0.851, -8.244], [3.725, 7.979, -8.197], [2.427, 7.13, -8.212], [1.079, 0.87, -8.2], [4.873, 10.636, -8.185], [0.223, 3.573, -8.185], [4.009, 4.473, -8.17], [2.34, -0.004, -8.164], [2.745, 3.571, -8.142], [4.977, 7.118, -8.122], [1.479, 4.462, -8.118], [1.195, 8.029, -8.118], [1.24, 1.776, -6.951], [0.038, 2.657, -6.948], [3.767, 1.76, -6.959], [3.696, 8.902, -6.937], [2.57, 2.652, -6.933], [4.943, 9.779, -6.916], [2.55, 6.246, -6.928], [3.856, 5.361, -6.927], [2.432, 9.791, -6.909], [1.334, 5.36, -6.912], [0.042, 6.235, -6.893], [1.19, 8.899, -6.88], [0.015, 3.563, -5.676], [1.241, 0.894, -5.67], [4.999, 10.682, -5.667], [3.76, 0.891, -5.676], [2.538, 3.553, -5.672], [3.762, 8.015, -5.663], [3.796, 4.454, -5.67], [2.528, 7.127, -5.658], [1.287, 4.452, -5.669], [2.487, 10.682, -5.663], [0.005, 7.126, -5.646], [1.244, 8.013, -5.639], [1.255, 1.785, -4.408], [0.003, 2.67, -4.413], [3.773, 1.785, -4.41], [3.784, 5.337, -4.404], [3.77, 8.911, -4.406], [2.525, 6.226, -4.406], [5.03, 9.795, -4.405], [2.521, 2.671, -4.412], [1.267, 5.339, -4.404], [2.509, 9.797, -4.401], [1.255, 8.906, -4.394], [-0.001, 6.227, -4.401], [0.0, 7.121, -3.147], [3.777, 4.451, -3.147], [0.0, 0.0, -3.147], [3.777, 8.011, -3.147], [0.0, 3.561, -3.147], [3.777, 0.89, -3.147], [2.518, 7.121, -3.147], [1.259, 4.451, -3.147], [2.518, 0.0, -3.147], [1.259, 8.011, -3.147], [2.518, 3.561, -3.147], [1.259, 0.89, -3.147], [1.259, 8.902, -1.888], [0.0, 6.231, -1.888], [1.259, 1.78, -1.888], [0.0, 9.792, -1.888], [1.259, 5.341, -1.888], [0.0, 2.67, -1.888], [3.777, 8.902, -1.888], [2.518, 6.231, -1.888], [3.777, 1.78, -1.888], [2.518, 9.792, -1.888], [3.777, 5.341, -1.888], [2.518, 2.67, -1.888], [2.518, 0.0, -0.629], [1.259, 8.011, -0.629], [2.518, 3.561, -0.629], [1.259, 0.89, -0.629], [2.518, 7.121, -0.629], [1.259, 4.451, -0.629], [0.0, 0.0, -0.629], [3.777, 8.011, -0.629], [0.0, 3.561, -0.629], [3.777, 0.89, -0.629], [0.0, 7.121, -0.629], [3.777, 4.451, -0.629], [3.777, 1.78, 0.629], [2.518, 9.792, 0.629], [3.777, 5.341, 0.629], [2.518, 2.67, 0.629], [3.777, 8.902, 0.629], [2.518, 6.231, 0.629], [1.259, 1.78, 0.629], [0.0, 9.792, 0.629], [1.259, 5.341, 0.629], [0.0, 2.67, 0.629], [1.259, 8.902, 0.629], [0.0, 6.231, 0.629], [0.0, 3.561, 1.888], [3.777, 0.89, 1.888], [0.0, 7.121, 1.888], [3.777, 4.451, 1.888], [0.0, 0.0, 1.888], [3.777, 8.011, 1.888], [2.518, 3.561, 1.888], [1.259, 0.89, 1.888], [2.518, 7.121, 1.888], [1.259, 4.451, 1.888], [2.518, 0.0, 1.888], [1.259, 8.011, 1.888], [1.259, 5.341, 3.147], [0.0, 2.67, 3.147], [1.259, 8.902, 3.147], [0.0, 6.231, 3.147], [1.259, 1.78, 3.147], [0.0, 9.792, 3.147], [3.777, 5.341, 3.147], [2.518, 2.67, 3.147], [3.777, 8.902, 3.147], [2.518, 6.231, 3.147], [3.777, 1.78, 3.147], [2.518, 9.792, 3.147], [0.009, 7.122, 4.398], [1.264, 8.01, 4.401], [2.516, 0.008, 4.398], [1.253, 0.897, 4.407], [3.785, 8.014, 4.402], [2.528, 7.126, 4.4], [-0.0, 0.008, 4.402], [3.772, 0.894, 4.409], [5.031, 3.567, 4.408], [2.511, 3.569, 4.405], [3.779, 4.451, 4.412], [1.26, 4.454, 4.412], [2.509, 9.8, 5.649], [3.795, 8.912, 5.647], [1.279, 8.907, 5.649], [0.032, 6.236, 5.658], [5.032, 9.798, 5.654], [1.233, 1.788, 5.668], [2.549, 6.232, 5.659], [3.796, 5.346, 5.67], [1.273, 5.342, 5.67], [3.747, 1.788, 5.672], [5.016, 2.679, 5.672], [2.501, 2.682, 5.67], [3.855, 8.017, 6.889], [0.093, 7.134, 6.902], [1.326, 8.008, 6.899], [2.616, 7.133, 6.909], [1.17, 0.88, 6.912], [2.46, 10.672, 6.916], [4.988, -0.001, 6.92], [3.682, 0.874, 6.92], [3.795, 4.458, 6.94], [1.286, 4.455, 6.943], [4.987, 3.567, 6.95], [2.479, 3.567, 6.949], [3.813, 8.894, 8.125], [2.561, 9.762, 8.14], [1.029, 1.76, 8.146], [0.207, 6.266, 8.141], [2.723, 6.261, 8.166], [1.268, 8.864, 8.158], [0.076, 9.796, 8.163], [4.794, 2.648, 8.183], [1.474, 5.373, 8.179], [3.532, 1.748, 8.18], [2.283, 2.655, 8.184], [3.993, 5.372, 8.187], [3.576, 8.182, 9.36], [2.89, 7.094, 9.383], [2.867, 10.419, 9.398], [0.385, 6.964, 9.414], [0.801, 1.084, 9.422], [3.29, 0.958, 9.419], [1.041, 8.093, 9.416], [0.382, 10.546, 9.427], [1.976, 3.348, 9.455], [4.297, 4.69, 9.46], [4.649, 3.349, 9.476], [1.622, 4.687, 9.482], [3.143, 4.001, 10.824], [0.415, 5.608, 10.882], [0.806, 2.426, 10.878], [3.268, 9.295, 11.004], [0.625, 9.367, 11.055], [2.991, 6.591, 11.329], [3.239, 1.432, 11.331], [4.692, 7.686, 13.029], [1.59, 0.364, 13.059], [2.136, 8.382, 13.069], [4.101, 5.037, 13.115], [2.15, 3.027, 13.1], [4.149, 10.38, 13.11], [4.691, 2.446, 13.154], [1.561, 5.607, 13.168], [3.12, 9.388, 15.179], [0.58, 6.698, 15.158], [3.124, 4.034, 15.22], [0.621, 1.342, 15.165], [0.612, 9.348, 15.054], [3.128, 6.744, 15.059], [0.609, 4.005, 15.097], [3.112, 1.366, 15.071], [4.386, 0.029, 17.014], [1.853, 8.034, 17.052], [4.372, 5.353, 17.018], [1.87, 2.692, 17.079], [4.372, 8.042, 17.051], [1.857, 5.382, 17.015], [4.387, 2.688, 17.064], [1.868, 0.023, 17.046], [3.104, 9.332, 18.898], [0.567, 6.699, 18.902], [3.097, 4.035, 18.917], [0.615, 1.384, 18.94], [0.586, 9.439, 19.012], [3.13, 6.64, 19.007], [0.621, 4.089, 19.023], [3.167, 1.32, 19.033]]}, "structure_relaxed_in_r2scan": {"lattice_angstrom": [[5.035, 0.0, 0.0], [0.0, 10.682, 0.0], [-1.332, 2.325, 34.31]], "species": ["Rh", "Rh", "Rh", "Rh", "Rh", "Rh", "Rh", "Rh", "Rh", "Rh", "Rh", "Rh", "V", "V", "V", "V", "N", "N", "N", "N", "N", "N", "N", "N", "N", "N", "N", "N", "C", "C", "C", "C", "C", "C", "C", "C", "C", "C", "C", "C", "C", "C", "C", "C", "C", "C", "C", "C", "C", "C", "C", "C", "C", "C", "C", "C", "C", "C", "C", "C", "C", "C", "C", "C", "C", "C", "C", "C", "C", "C", "C", "C", "C", "C", "C", "C", "C", "C", "C", "C", "C", "C", "C", "C", "C", "C", "C", "C", "C", "C", "C", "C", "C", "C", "C", "C", "C", "C", "C", "C", "C", "C", "C", "C", "C", "C", "C", "C", "C", "C", "C", "C", "C", "C", "C", "C", "C", "C", "C", "C", "C", "C", "C", "C", "C", "C", "C", "C", "C", "C", "C", "C", "C", "C", "C", "C", "C", "C", "C", "C", "C", "C", "C", "C", "C", "C", "C", "C", "C", "C", "C", "C", "C", "C", "C", "C", "C", "C", "C", "C", "C", "C", "C", "C", "C", "C", "C", "C", "C", "C", "C", "C", "C", "C", "C", "C", "C", "C", "C", "C", "C", "C", "C", "C", "C", "C", "C", "C", "C", "C", "C", "C", "C", "C", "C", "C", "N", "N", "N", "N", "N", "N", "N", "N", "N", "N", "N", "N", "V", "V", "V", "V", "Rh", "Rh", "Rh", "Rh", "Rh", "Rh", "Rh", "Rh", "Rh", "Rh", "Rh", "V", "V", "V", "V", "Rh", "Rh", "Rh", "Rh", "Rh", "Rh", "Rh", "Rh", "Rh", "Rh", "Rh", "Rh", "V", "V", "V", "V", "Rh", "Rh", "Rh", "Rh"], "cartesian_positions_angstrom": [[2.997, 5.41, -13.439], [0.524, 0.735, -13.399], [0.489, 6.033, -13.377], [3.023, 0.029, -13.348], [3.67, 8.054, -13.238], [1.157, 8.706, -13.179], [1.034, 3.391, -13.185], [3.546, 2.704, -13.211], [4.73, 10.12, -11.432], [2.114, 6.799, -11.422], [4.381, 4.612, -11.402], [2.064, 1.307, -11.278], [4.79, 7.419, -11.068], [2.585, 9.212, -11.021], [4.66, 2.002, -10.954], [1.966, 3.851, -10.855], [4.014, 8.618, -9.511], [3.424, 1.667, -9.48], [0.904, 1.564, -9.47], [0.536, 2.896, -9.473], [2.096, 6.38, -9.447], [4.276, 5.173, -9.425], [2.888, 2.912, -9.374], [4.696, 6.399, -9.392], [1.751, 5.113, -9.376], [4.929, 9.676, -9.379], [2.166, 9.928, -9.326], [1.211, 8.988, -9.278], [3.622, 0.866, -8.236], [3.725, 7.993, -8.198], [2.419, 7.135, -8.22], [1.093, 0.879, -8.2], [4.882, 10.634, -8.185], [0.228, 3.56, -8.181], [4.021, 4.466, -8.169], [2.356, 0.01, -8.164], [2.742, 3.562, -8.124], [4.957, 7.118, -8.14], [1.485, 4.457, -8.119], [1.189, 8.044, -8.129], [1.243, 1.771, -6.939], [0.048, 2.657, -6.942], [3.779, 1.759, -6.946], [3.7, 8.906, -6.936], [2.573, 2.65, -6.919], [4.946, 9.786, -6.909], [2.545, 6.247, -6.936], [3.858, 5.36, -6.931], [2.44, 9.799, -6.906], [1.334, 5.353, -6.908], [0.041, 6.238, -6.907], [1.191, 8.91, -6.888], [0.02, 3.566, -5.68], [1.247, 0.889, -5.669], [5.007, 10.683, -5.661], [3.768, 0.888, -5.668], [2.543, 3.556, -5.666], [3.758, 8.018, -5.665], [3.801, 4.456, -5.672], [2.521, 7.133, -5.669], [1.289, 4.452, -5.66], [2.494, 10.685, -5.66], [0.004, 7.131, -5.657], [1.243, 8.022, -5.645], [1.256, 1.784, -4.408], [0.004, 2.676, -4.415], [3.777, 1.784, -4.409], [3.784, 5.343, -4.407], [3.769, 8.907, -4.403], [2.522, 6.233, -4.412], [5.027, 9.794, -4.404], [2.523, 2.672, -4.408], [1.267, 5.342, -4.402], [2.51, 9.796, -4.402], [1.253, 8.906, -4.394], [0.002, 6.234, -4.406], [0.0, 7.121, -3.147], [3.777, 4.451, -3.147], [0.0, 0.0, -3.147], [3.777, 8.011, -3.147], [0.0, 3.561, -3.147], [3.777, 0.89, -3.147], [2.518, 7.121, -3.147], [1.259, 4.451, -3.147], [2.518, 0.0, -3.147], [1.259, 8.011, -3.147], [2.518, 3.561, -3.147], [1.259, 0.89, -3.147], [1.259, 8.902, -1.888], [0.0, 6.231, -1.888], [1.259, 1.78, -1.888], [0.0, 9.792, -1.888], [1.259, 5.341, -1.888], [0.0, 2.67, -1.888], [3.777, 8.902, -1.888], [2.518, 6.231, -1.888], [3.777, 1.78, -1.888], [2.518, 9.792, -1.888], [3.777, 5.341, -1.888], [2.518, 2.67, -1.888], [2.518, 0.0, -0.629], [1.259, 8.011, -0.629], [2.518, 3.561, -0.629], [1.259, 0.89, -0.629], [2.518, 7.121, -0.629], [1.259, 4.451, -0.629], [0.0, 0.0, -0.629], [3.777, 8.011, -0.629], [0.0, 3.561, -0.629], [3.777, 0.89, -0.629], [0.0, 7.121, -0.629], [3.777, 4.451, -0.629], [3.777, 1.78, 0.629], [2.518, 9.792, 0.629], [3.777, 5.341, 0.629], [2.518, 2.67, 0.629], [3.777, 8.902, 0.629], [2.518, 6.231, 0.629], [1.259, 1.78, 0.629], [0.0, 9.792, 0.629], [1.259, 5.341, 0.629], [0.0, 2.67, 0.629], [1.259, 8.902, 0.629], [0.0, 6.231, 0.629], [0.0, 3.561, 1.888], [3.777, 0.89, 1.888], [0.0, 7.121, 1.888], [3.777, 4.451, 1.888], [0.0, 0.0, 1.888], [3.777, 8.011, 1.888], [2.518, 3.561, 1.888], [1.259, 0.89, 1.888], [2.518, 7.121, 1.888], [1.259, 4.451, 1.888], [2.518, 0.0, 1.888], [1.259, 8.011, 1.888], [1.259, 5.341, 3.147], [0.0, 2.67, 3.147], [1.259, 8.902, 3.147], [0.0, 6.231, 3.147], [1.259, 1.78, 3.147], [0.0, 9.792, 3.147], [3.777, 5.341, 3.147], [2.518, 2.67, 3.147], [3.777, 8.902, 3.147], [2.518, 6.231, 3.147], [3.777, 1.78, 3.147], [2.518, 9.792, 3.147], [0.007, 7.12, 4.399], [1.264, 8.011, 4.4], [2.513, 0.004, 4.404], [1.25, 0.896, 4.409], [3.783, 8.012, 4.4], [2.526, 7.122, 4.399], [-0.003, 0.005, 4.407], [3.769, 0.894, 4.411], [5.03, 3.562, 4.411], [2.513, 3.559, 4.411], [3.777, 4.449, 4.412], [1.261, 4.45, 4.411], [2.511, 9.792, 5.652], [3.795, 8.904, 5.652], [1.274, 8.904, 5.65], [0.027, 6.23, 5.657], [5.03, 9.791, 5.661], [1.226, 1.785, 5.673], [2.548, 6.233, 5.656], [3.789, 5.345, 5.669], [1.274, 5.343, 5.667], [3.748, 1.779, 5.678], [5.009, 2.677, 5.679], [2.497, 2.669, 5.677], [3.854, 8.009, 6.898], [0.09, 7.125, 6.9], [1.328, 8.003, 6.89], [2.61, 7.134, 6.899], [1.17, 0.879, 6.921], [2.463, 10.675, 6.913], [5.0, -0.014, 6.937], [3.689, 0.872, 6.935], [3.782, 4.468, 6.949], [1.284, 4.456, 6.934], [4.98, 3.575, 6.949], [2.471, 3.564, 6.941], [3.818, 8.9, 8.136], [2.582, 9.77, 8.131], [1.011, 1.759, 8.159], [0.193, 6.242, 8.142], [2.694, 6.291, 8.165], [1.294, 8.848, 8.144], [0.086, 9.769, 8.195], [4.788, 2.666, 8.186], [1.458, 5.367, 8.165], [3.525, 1.762, 8.181], [2.274, 2.659, 8.18], [3.959, 5.391, 8.2], [3.601, 8.229, 9.388], [2.733, 7.212, 9.382], [2.894, 10.459, 9.375], [0.368, 6.913, 9.41], [0.751, 1.078, 9.441], [3.27, 1.015, 9.412], [1.207, 7.96, 9.384], [0.397, 10.486, 9.471], [1.999, 3.35, 9.448], [4.242, 4.695, 9.466], [4.641, 3.355, 9.468], [1.612, 4.687, 9.451], [3.103, 4.037, 10.847], [0.448, 5.562, 10.896], [0.772, 2.478, 10.894], [3.302, 9.383, 11.006], [0.841, 9.31, 11.082], [3.077, 6.592, 11.339], [3.195, 1.463, 11.35], [4.809, 7.652, 12.994], [1.644, 0.357, 13.127], [2.248, 8.369, 13.106], [4.156, 5.002, 13.124], [2.196, 3.038, 13.144], [4.227, 10.347, 13.072], [4.744, 2.409, 13.175], [1.617, 5.605, 13.185], [3.186, 9.428, 15.171], [0.649, 6.672, 15.161], [3.186, 4.057, 15.251], [0.684, 1.325, 15.174], [0.661, 9.304, 15.069], [3.222, 6.766, 15.062], [0.667, 3.991, 15.112], [3.18, 1.365, 15.096], [4.464, 0.037, 17.037], [1.926, 8.029, 17.078], [4.446, 5.358, 17.041], [1.938, 2.695, 17.102], [4.446, 8.048, 17.089], [1.929, 5.391, 17.015], [4.457, 2.691, 17.089], [1.946, 0.004, 17.055], [3.167, 9.288, 18.906], [0.634, 6.739, 18.953], [3.169, 3.997, 18.958], [0.664, 1.409, 18.952], [0.676, 9.49, 19.048], [3.2, 6.608, 19.047], [0.696, 4.139, 19.036], [3.227, 1.272, 19.052]]}}], "notes_on_the_results": {"notes": ["the search could add or remove atoms at the chemical potentials given, as if from a reservoir, and the interface energy includes what that gained; had the two crystals been their only source, with pure elements left over, the same cells would give 6.67 J/m², or less if those elements reacted in turn"]}, "run_times": ["structure search with the learned potential PET-MAD, 4 runs (180 to 247 atoms): 1,394 to 3,051 s each on 16 vCPUs (AMD EPYC).", "r²SCAN relaxation in our DFT code, 2 runs (235 to 247 atoms): 742 to 1,492 s each on 16 vCPUs (AMD EPYC, Intel Xeon).", "r²SCAN single point in our DFT code, 2 runs (235 to 247 atoms): 1,691 to 5,943 s each on 16 vCPUs (Intel Xeon)."]}